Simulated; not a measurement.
{"material": "amorphous Hf₇₉Zr₂₁ oxide", "family": "amorphous high-κ oxides", "design": {"base": "Hf", "second": "Zr", "second_percent": 21, "third": null, "third_percent": 0, "fourth": null, "fourth_percent": 0, "nitrogen": 0}, "nominal_atomic_percent": {"Hf": 26.33, "O": 66.67, "Zr": 7.0}, "method": "One cell of this glass, which learned potentials quenched from the melt and DFT then relaxed. One cell's values scatter about the glass's. Springs kept the hot anions from pairing. So fast a quench leaves more disorder than a real glass has, and the composition may really crystallise or unmix. VASP then calculated the cells in r²SCAN+rVV10 at one k-point, without spin. A cell counts as relaxed if no force is over 0.15 eV/Å. A learned potential proposes how the ions follow a strain or a field, and directions in which it slides are pinned. That can leave one cell's modulus a fifth too high. The moduli are Voigt's averages, an upper bound. Neighbours are counted within 1.32 times the cation's usual distance to its three nearest anions, and their means are over the cations. The mean bond length averages each kind of bond's median. The formation energy is from the elements' crystals and molecules, whose runs had their own cutoff and k-meshes, with no correction. The electrons' responses are plain r²SCAN's. The spectrum is of independent electrons on a finer mesh, with the empty bands raised by HSE06's shift. Tauc's line is fitted where α is 30,000 to 200,000 per cm, and no gap is given where it ends well below the cells' lowest transitions. The index is at 633 nm, from ε∞ in a finite field, with that spectrum's dispersion.", "check_against_measurements": {"summary": "Against measurements on dense films and bulk glasses of oxides and oxynitrides, this method's mean error, and its root-mean-square error in a change, were: density 1% low and 5% (45 cases); Young's modulus 18% low and 21% (29 cases); index 1% high and 3% (34 cases); dielectric constant κ 3% low and 37% (76 cases); Tauc gap 13% low and 23% (31 cases, and 1 with no value). Over amorphous materials of all sorts, they were 1% high and 2% for 50 bond lengths, and 1% high and 13% for 53 coordination numbers. No formation energy or thermal conductivity was compared.", "properties": {"density": {"bar": "met", "least_change_taken_as_resolved": "12%"}, "Young's modulus": {"bar": "missed, with an error in a change of 21% (23% among films), against a bar of 11% and 64% for predicting no change", "least_change_taken_as_resolved": "26%"}, "refractive index": {"bar": "missed, with an error in a change of 4.1% among films, against a bar of 3.5% and 19% for predicting no change", "least_change_taken_as_resolved": "7%"}, "dielectric constant κ": {"bar": "missed, with an error in a change of 37% (45% among films), against a bar of 15% and 90% for predicting no change", "least_change_taken_as_resolved": "57%"}, "Tauc gap": {"bar": "missed, with an error in a change of 23%, against a bar of 9% and 39% for predicting no change", "least_change_taken_as_resolved": "26%"}, "mean bond length": {"bar": "missed, with an error in a change of 2.7% among films, against a bar of 2% and 22% for predicting no change", "least_change_taken_as_resolved": "4%"}, "mean coordination number": {"bar": "missed, with an error in a change of 13% (15% among films), against a bar of 10% and 69% for predicting no change", "least_change_taken_as_resolved": "17%"}}}, "atoms_in_the_cell": {"Hf": 26, "O": 66, "Zr": 7}, "density_g_per_cm3": 8.777, "youngs_modulus_gpa": 158.116, "mean_coordination": 6.515, "mean_bond_length_angstrom": 2.116, "formation_energy_ev_per_atom": -3.715, "bulk_modulus_gpa": 149.1, "shear_modulus_gpa": 59.745, "failures": [], "structure_from_the_learned_potential": {"cubic_cell_side_angstrom": 10.631, "positions_angstrom": {"Hf": [[8.939, 3.195, 8.105], [0.898, 8.745, 5.529], [6.844, 2.542, 10.438], [9.356, 5.915, 6.226], [5.859, 7.861, 6.32], [2.467, 10.404, 10.553], [3.275, 6.928, 8.161], [0.903, 8.951, 2.246], [5.842, 5.537, 0.513], [3.963, 0.823, 5.128], [9.264, 5.892, 0.634], [8.002, 10.404, 1.767], [2.766, 6.617, 0.658], [0.545, 8.226, 9.064], [0.952, 4.491, 9.115], [10.014, 0.404, 9.905], [3.846, 2.658, 9.145], [4.723, 8.492, 2.633], [1.007, 5.677, 3.219], [7.495, 4.874, 3.224], [4.645, 0.922, 1.994], [7.217, 2.258, 5.113], [8.145, 7.753, 8.822], [2.006, 2.853, 1.238], [9.547, 3.016, 1.679], [5.177, 10.409, 8.201]], "O": [[0.991, 1.483, 0.017], [1.101, 10.244, 8.79], [4.791, 6.188, 6.892], [0.583, 6.821, 1.516], [3.441, 2.466, 2.714], [2.764, 8.1, 2.002], [9.407, 9.456, 8.407], [0.19, 5.174, 5.041], [4.248, 6.133, 9.79], [1.621, 7.946, 7.247], [4.381, 8.618, 7.503], [9.534, 1.014, 2.133], [3.304, 2.687, 5.412], [8.488, 0.69, 4.691], [7.279, 6.467, 10.125], [2.094, 10.599, 1.843], [3.356, 0.665, 8.568], [4.75, 6.862, 1.467], [7.39, 9.019, 5.485], [6.591, 1.33, 1.492], [2.518, 4.973, 1.946], [9.709, 7.833, 5.318], [8.873, 2.172, 10.36], [0.644, 2.207, 5.659], [9.669, 5.009, 2.579], [9.514, 4.776, 9.475], [2.667, 8.392, 9.812], [0.619, 2.721, 2.864], [3.55, 1.605, 0.37], [5.407, 0.442, 6.401], [0.471, 9.454, 0.274], [10.454, 10.418, 6.191], [0.751, 10.098, 3.913], [5.618, 4.659, 2.521], [1.44, 6.361, 9.621], [9.575, 7.565, 10.266], [8.33, 3.04, 3.607], [7.694, 6.589, 2.103], [9.806, 7.003, 7.852], [7.318, 6.613, 7.242], [2.283, 5.271, 7.519], [0.305, 4.022, 0.588], [6.685, 9.191, 2.666], [9.34, 8.952, 2.591], [6.019, 4.104, 5.066], [4.537, 9.875, 0.892], [2.677, 5.023, 4.502], [8.141, 4.051, 6.385], [4.773, 3.44, 7.615], [8.257, 10.115, 10.555], [1.99, 2.806, 7.966], [2.445, 10.435, 5.962], [1.293, 7.551, 3.958], [5.562, 1.79, 4.025], [5.315, 7.669, 4.409], [7.775, 1.558, 7.024], [4.147, 10.263, 3.539], [7.137, 3.78, 8.784], [10.514, 4.272, 7.318], [7.91, 6.145, 4.707], [7.781, 4.166, 1.067], [10.126, 1.54, 8.197], [5.211, 3.692, 10.579], [6.871, 9.219, 7.991], [2.605, 3.89, 10.177], [5.751, 1.331, 9.316]], "Zr": [[4.234, 3.913, 3.878], [8.484, 10.314, 6.68], [8.058, 7.995, 3.793], [6.168, 4.678, 7.121], [10.437, 1.167, 4.156], [1.367, 0.964, 7.309], [1.694, 4.01, 6.048]]}}, "structure_relaxed_by_dft": {"cubic_cell_side_angstrom": 10.622, "positions_angstrom": {"Hf": [[8.94, 3.19, 8.102], [0.911, 8.762, 5.523], [6.838, 2.544, 10.431], [9.345, 5.917, 6.235], [5.838, 7.855, 6.318], [2.475, 10.394, 10.53], [3.27, 6.926, 8.163], [0.9, 8.955, 2.241], [5.839, 5.534, 0.518], [3.967, 0.83, 5.114], [9.27, 5.884, 0.631], [7.977, 10.386, 1.772], [2.767, 6.615, 0.661], [0.539, 8.217, 9.059], [0.96, 4.487, 9.107], [10.008, 0.404, 9.907], [3.849, 2.661, 9.14], [4.705, 8.481, 2.639], [1.0, 5.67, 3.22], [7.499, 4.858, 3.228], [4.631, 0.924, 1.986], [7.208, 2.246, 5.109], [8.14, 7.745, 8.826], [2.008, 2.863, 1.241], [9.542, 3.008, 1.66], [5.179, 10.401, 8.2]], "O": [[0.976, 1.497, 0.032], [1.104, 10.239, 8.787], [4.788, 6.179, 6.903], [0.592, 6.811, 1.509], [3.438, 2.469, 2.709], [2.758, 8.102, 2.003], [9.41, 9.439, 8.4], [0.184, 5.189, 5.042], [4.249, 6.13, 9.789], [1.619, 7.946, 7.239], [4.377, 8.611, 7.52], [9.515, 1.007, 2.118], [3.301, 2.691, 5.403], [8.452, 0.659, 4.673], [7.291, 6.445, 10.124], [2.104, 10.597, 1.834], [3.354, 0.662, 8.558], [4.746, 6.856, 1.473], [7.363, 8.985, 5.461], [6.58, 1.317, 1.481], [2.524, 4.97, 1.95], [9.698, 7.847, 5.342], [8.859, 2.169, 10.34], [0.643, 2.208, 5.644], [9.66, 4.996, 2.581], [9.507, 4.766, 9.463], [2.665, 8.383, 9.811], [0.617, 2.719, 2.852], [3.536, 1.612, 0.366], [5.409, 0.44, 6.392], [0.471, 9.454, 0.272], [10.442, 10.416, 6.191], [0.749, 10.109, 3.907], [5.618, 4.655, 2.51], [1.45, 6.361, 9.609], [9.572, 7.56, 10.265], [8.335, 3.015, 3.601], [7.697, 6.573, 2.109], [9.804, 6.986, 7.868], [7.322, 6.608, 7.233], [2.287, 5.265, 7.517], [0.303, 4.041, 0.583], [6.677, 9.153, 2.672], [9.344, 8.954, 2.583], [6.028, 4.098, 5.045], [4.535, 9.87, 0.877], [2.666, 5.024, 4.495], [8.137, 4.039, 6.379], [4.78, 3.418, 7.593], [8.239, 10.095, 10.544], [1.992, 2.806, 7.966], [2.445, 10.427, 5.95], [1.268, 7.556, 3.949], [5.551, 1.793, 4.01], [5.215, 7.673, 4.433], [7.792, 1.542, 7.009], [4.141, 10.261, 3.527], [7.13, 3.773, 8.776], [10.508, 4.269, 7.309], [7.911, 6.137, 4.708], [7.777, 4.151, 1.072], [10.137, 1.551, 8.205], [5.204, 3.689, 10.57], [6.868, 9.206, 7.969], [2.606, 3.9, 10.171], [5.739, 1.337, 9.311]], "Zr": [[4.23, 3.921, 3.865], [8.467, 10.276, 6.658], [8.081, 7.978, 3.788], [6.169, 4.672, 7.112], [10.408, 1.178, 4.15], [1.367, 0.964, 7.308], [1.69, 4.011, 6.043]]}}, "run_times": ["melt and quench on the learned potential PET-MAD-S 1.6 (with VASP's single points, to correct its pressure), 6 runs (99 to 102 atoms): 3,876 to 9,460 s each on 4 vCPUs (AMD EPYC, Intel Xeon).", "r²SCAN+rVV10 relaxation in VASP, 6 runs (99 to 102 atoms): 251 to 1,698 s each on 16 vCPUs (AMD EPYC, Intel Xeon).", "r²SCAN response to a field in VASP, 4 runs (99 to 102 atoms): 1,055 to 2,051 s each on 16 vCPUs (AMD EPYC, Intel Xeon).", "r²SCAN+rVV10 force constants in VASP, 4 runs (99 to 102 atoms): 820 to 1,633 s each on 16 vCPUs (AMD EPYC, Intel Xeon).", "r²SCAN+rVV10 elastic constants in VASP, 6 runs (99 to 102 atoms): 1,097 to 1,461 s each on 16 vCPUs (AMD EPYC, Intel Xeon).", "HSE06 levels in VASP, 4 runs (99 to 102 atoms): 182 to 304 s each on 16 vCPUs (AMD EPYC, Intel Xeon).", "r²SCAN optical spectrum in VASP, 4 runs (99 to 102 atoms): 573 to 910 s each on 16 vCPUs (AMD EPYC)."]}